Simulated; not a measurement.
{"title": "On β-ZrF₄(-111), one Zr atom takes 2 CO", "sort": "ligand addition", "process": "A model of a step in thermal atomic layer etching. Materials and reagents are varied systematically, so this pair needn't be a known or workable etch.", "surface": "β-ZrF₄(-111). The reacting atom is one of the top Zr atoms, chosen for its low coordination. It starts with 6 F as neighbours, of which 1 F is terminal.", "notation": "Each energy is that of its equation's right side less the left, so it's negative where energy is released. What isn't in square brackets is a gas.", "series": [{"series": "On fluorides and fluorinated surfaces, a metal atom takes 2 CO", "what_changes": "the surface", "here": "β-ZrF₄(-111)"}, {"series": "On surfaces of ZrF₄, a metal atom takes 2 CO", "what_changes": "the face or the site", "here": "β-ZrF₄(-111)"}, {"series": "On β-ZrF₄(-111), one Zr atom takes 2 of a neutral base", "what_changes": "the ligand", "here": "CO"}, {"series": "On β-ZrF₄(-111), one Zr atom takes one CO after another", "what_changes": "their number", "here": 2}], "method": {"slab": "The slab was cut from the crystal, at r²SCAN+rVV10's lattice, as a stoichiometric and nonpolar one whose ending the learned potential PET-MAD chose. Both its sides were relaxed in r²SCAN+rVV10 before its lowest atoms were held. For this record DFT relaxed all but the 40 held atoms of the slab's 135 (Zr₂₇F₁₀₈), in a periodic cell of 12.59 by 15.35 Å at 112° (1.80 nm²) that is 30 Å high.", "dft": "Plane-wave PAW DFT in our DFT code, with a cutoff of 570 eV (around which the plane waves fade out), the Γ point alone, Gaussian smearing of 0.02 eV and a dipole correction. Each gas is one molecule in a box, at the same cutoff. Structures were converged on r²SCAN+rVV10's own forces, to 0.03 eV/Å unless a doubt says otherwise, by our optimiser, in which a learned potential only chooses the next point. Each energy is then a single point with a search for lower electronic states, magnetic ones included. The values in HSE06-D3(BJ), rev-vdW-DF2, RPBE and ωB97M-V are such single points on r²SCAN+rVV10's structures, and not those methods' own minima or saddles. RPBE has no dispersion term, so can put a state that dispersion binds, as it does a large adsorbed molecule, far too high.", "search": "Each changed surface was searched with the potential PET-MAD-S 1.6, learned from r²SCAN without spin, with D3(BJ) added, in 144 to 528 relaxations from random starts, short hot dynamics, ligands placed anew and hops of anions. Only forms in which every ligand is whole and bonded to the reacting atom, and no other metal atom has moved by over 1.6 Å, were counted. Those counts include a deeper search, from new starts and with more moves of anions, for the surface with 2 CO on its Zr atom and the surface without its Zr atom and 4 F. The vacancy was also searched without the limit on moves, which gained 0.1 eV at most. More starts were then made from these states' forms and their relatives' (with other ligands, or more or fewer, on this slab or a like one), and most were first relaxed and ranked with a second learned potential. Such a start led DFT to the given form of [the surface with 2 CO on its Zr atom]. This record's counts and times leave out that ranking, and the starts that weren't kept. Molecules' shapes and spins were searched with the learned potential OrbMol-v2. DFT relaxed the lowest one or few of each, and its own lowest is given. A lower form may exist.", "crystal": "The bulk crystal is ZrF₄ in the space group C2/c, relaxed in r²SCAN+rVV10, with a 3×3×4 mesh of k-points."}, "known_errors": ["This sort of step hasn't been checked against measurements on surfaces.", "A search with twice the effort and another seed led DFT to a form of one of the changed surfaces over 0.1 eV lower in 11 of 46 repeated cases (by up to 1.33 eV). Those repeats were made without any deeper search. On halides, slabs with 1.5 to 2.1 times the atoms changed 12 cases' energies by 0.076 eV on average (2.1% of their mean size), and by at most 0.22. VASP, on the same structures and where it found the same total moments, changed 26 cases' energies by 0.035 eV on average (1.3% of their mean size), and by at most 0.18. A finer k-mesh changed 24 cases' energies by 0.007 eV on average (0.2% of their mean size), and by at most 0.08.", "With two or more ligands on the atom, one search alone can miss a far lower form. ", "Molecules and crystals passed our check of the changes between like cases, against measured or tabulated enthalpies, which include the vibrations that these energies lack. r²SCAN+rVV10's mean errors, with their shares of the enthalpies' mean size, were 0.17 eV (5%) for 19 sublimations of halides, 0.10 eV (9%) for 13 gaseous dimers and adducts, 0.31 eV (33%) for 9 gas reactions that each exchange two to four F for Cl (half of it from InF₃ alone) and 0.33 eV (35%) for 4 reactions that form gaseous acetylacetonates. In the first two groups its values mostly lie above the enthalpies. On r²SCAN+rVV10's structures the four shares were 4, 8, 50 and 52% in HSE06-D3(BJ); 11, 10, 39 and 46% in rev-vdW-DF2; 43, 42, 41 and 53% in RPBE; 4, 5, 35 and 24% in ωB97M-V.", "Energies are electronic ones, extrapolated to no smearing, with no zero-point, thermal or entropy terms and no spin–orbit coupling. They hold for this slab and coverage, and the slab's size wasn't varied for this case.", "These are differences between minima. No barrier was calculated, nor any decomposition of the ligands, and each gas is the one written molecule, though some would condense or form larger ones."], "values": [{"quantity": "energy to take up the last ligand", "definition": "[the surface with 1 CO on its Zr atom] + CO → [the surface with 2 CO on its Zr atom]", "eV": {"r²SCAN+rVV10": -0.23, "HSE06-D3(BJ)": -0.15, "rev-vdW-DF2": -0.13, "RPBE": 0.28, "ωB97M-V": -0.17}, "agreement": "The 4 methods with dispersion agree on the sign, and span 0.10 eV, or 43% of r²SCAN+rVV10's value. RPBE, without dispersion, has the opposite sign to r²SCAN+rVV10."}, {"quantity": "energy for the atom to leave with its ligands", "definition": "[the surface with 2 CO on its Zr atom] → [the surface without its Zr atom and 4 F] + ZrF₄(CO)₂", "eV": {"r²SCAN+rVV10": 2.62, "HSE06-D3(BJ)": 2.24, "rev-vdW-DF2": 1.84, "RPBE": -0.08, "ωB97M-V": 2.58}, "agreement": "The 4 methods with dispersion agree on the sign, and span 0.78 eV, or 30% of r²SCAN+rVV10's value. RPBE, without dispersion, has the opposite sign to r²SCAN+rVV10."}, {"quantity": "energy for the atom to leave as its plain halide", "definition": "[the starting surface] → [the surface without its Zr atom and 4 F] + ZrF₄", "eV": {"r²SCAN+rVV10": 2.75, "HSE06-D3(BJ)": 2.41, "rev-vdW-DF2": 2.02, "RPBE": 0.52, "ωB97M-V": 2.74}, "agreement": "The 4 methods with dispersion agree on the sign, and span 0.73 eV, or 27% of r²SCAN+rVV10's value. RPBE, without dispersion, has the same sign as r²SCAN+rVV10."}, {"quantity": "energy of the whole removal from this site", "definition": "[the starting surface] + 2 CO → [the surface without its Zr atom and 4 F] + ZrF₄(CO)₂", "eV": {"r²SCAN+rVV10": 2.12, "HSE06-D3(BJ)": 1.89, "rev-vdW-DF2": 1.54, "RPBE": 0.39, "ωB97M-V": 2.2}, "agreement": "The 4 methods with dispersion agree on the sign, and span 0.66 eV, or 31% of r²SCAN+rVV10's value. RPBE, without dispersion, has the same sign as r²SCAN+rVV10."}, {"quantity": "energy of the whole removal from the bulk crystal", "definition": "[one Zr atom's share of the bulk crystal] + 2 CO → ZrF₄(CO)₂", "eV": {"r²SCAN+rVV10": 1.97, "HSE06-D3(BJ)": 1.76, "rev-vdW-DF2": 1.41, "RPBE": 0.24, "ωB97M-V": 2.08}, "agreement": "The 4 methods with dispersion agree on the sign, and span 0.67 eV, or 34% of r²SCAN+rVV10's value. RPBE, without dispersion, has the same sign as r²SCAN+rVV10."}], "notes": ["In the search for the surface with 2 CO on its Zr atom, the learned potential met a form 0.11 eV below the given one, in which a ligand was no longer bonded to the reacting atom, and which DFT didn't calculate. That form was passed over, so the state may be metastable."], "states": {"about": "All of these are r²SCAN+rVV10's, unless a key names another method. An atom's number is its place in the cell, and a bonded neighbour is any atom within about 1.3 times the sum of the covalent radii. A slab's gap and edges are those of the whole thin slab at its k-points, surface states and underside included, so they aren't the material's own. Where a molecule has no bound empty level, its LUMO is a state of its box. The dipole is the whole cell's, and is positive where its positive end is on top. Numbers differ from state to state. Positions are those of the reacting atom, its ligands and their bonded neighbours, or of the atoms around a vacancy, with the vacuum along +z.", "each": [{"state": "the starting surface", "formula": "Zr₂₇F₁₀₈", "bonded_neighbours_Å": {"Zr17": "F112 1.88, F49 1.99, F70 2.06, F61 2.09, F73 2.10, F77 2.11"}, "bonds_that_tie_it_to_the_surface_Å": {"Zr17": [1.99, 2.06, 2.09, 2.1, 2.11]}, "bader_charges_e": {"Zr17": 2.89}, "gap_eV": {"r²SCAN+rVV10": 5.53, "HSE06-D3(BJ)": 7.02}, "band_edges_from_the_vacuum_eV": {"r²SCAN+rVV10": {"highest_filled": -10.1, "lowest_empty": -4.57}, "HSE06-D3(BJ)": {"highest_filled": -11.23, "lowest_empty": -4.21}}, "dipole_e_Å": 0.5, "positions_Å": "Zr17 1.14 2.70 14.74; F49 -0.49 1.56 14.67; F61 -0.09 4.36 14.44; F70 2.49 1.14 14.52; F73 2.74 4.02 14.41; F77 0.91 2.79 12.64; F112 1.22 2.90 16.60"}, {"state": "the surface with 1 CO on its Zr atom", "formula": "Zr₂₇COF₁₀₈", "other_starts_relaxed_by_dft_lie_higher_by_eV": [0.0, 0.39, 0.54], "bonded_neighbours_Å": {"Zr17": "F112 1.89, F49 2.03, F70 2.09, F77 2.11, F73 2.12, F61 2.13, C136 2.63"}, "bonds_that_tie_it_to_the_surface_Å": {"Zr17": [2.03, 2.09, 2.11, 2.12, 2.13]}, "ligands'_bonds_to_metal_atoms_Å": ["CO: C136–Zr17 2.63"], "rise_from_its_starting_place_Å": 0.07, "bader_charges_e": {"Zr17": 2.88, "C136": 1.21, "sum over the ligands": 0.06}, "gap_eV": {"r²SCAN+rVV10": 5.54, "HSE06-D3(BJ)": 7.03}, "dipole_e_Å": 0.76}, {"state": "the surface with 2 CO on its Zr atom", "formula": "Zr₂₇C₂O₂F₁₀₈", "other_starts_relaxed_by_dft_lie_higher_by_eV": [0.15, 0.15, 0.32, 0.33], "bonded_neighbours_Å": {"Zr17": "F112 1.90, F49 2.06, F73 2.11, F70 2.11, F77 2.13, F61 2.16, C136 2.61, C138 2.70"}, "bonds_that_tie_it_to_the_surface_Å": {"Zr17": [2.06, 2.11, 2.11, 2.13, 2.16]}, "ligands'_bonds_to_metal_atoms_Å": ["CO: C136–Zr17 2.61", "CO: C138–Zr17 2.70"], "rise_from_its_starting_place_Å": 0.13, "bader_charges_e": {"Zr17": 2.87, "C136": 1.2, "C138": 1.2, "sum over the ligands": 0.1}, "gap_eV": {"r²SCAN+rVV10": 5.51, "HSE06-D3(BJ)": 7.01}, "band_edges_from_the_vacuum_eV": {"r²SCAN+rVV10": {"highest_filled": -9.69, "lowest_empty": -4.18}, "HSE06-D3(BJ)": {"highest_filled": -10.82, "lowest_empty": -3.81}}, "dipole_e_Å": 0.91, "positions_Å": "Zr17 1.11 2.66 14.86; F49 -0.64 1.60 14.64; F61 -0.14 4.34 14.33; F70 2.41 1.08 14.36; F73 2.62 4.04 14.35; F77 0.84 2.69 12.75; F112 0.65 3.43 16.54; C136 0.88 0.69 16.57; O137 0.64 -0.12 17.30; C138 3.24 2.63 16.52; O139 4.10 2.80 17.21"}, {"state": "CO", "formula": "CO", "bader_charges_e": {"C1": 1.21}}, {"state": "the surface without its Zr atom and 4 F", "formula": "Zr₂₆F₁₀₄", "other_starts_relaxed_by_dft_lie_higher_by_eV": [0.15, 0.15, 0.18, 0.33], "bonded_neighbours_Å": {"F58": "Zr11 1.89", "F73": "Zr9 2.07, Zr12 2.27", "F67": "Zr14 1.88", "F107": "Zr10 1.88", "Zr11": "F58 1.89, F71 2.02, F105 2.02, F70 2.05, F44 2.08, F59 2.09", "Zr10": "F107 1.88, F55 2.07, F75 2.08, F56 2.09, F57 2.11, F52 2.13, F110 2.28", "Zr5": "F113 1.87, F95 1.99, F102 2.05, F40 2.07, F38 2.07, F94 2.14", "Zr12": "8 F at 2.07 to 2.27"}, "gap_eV": {"r²SCAN+rVV10": 5.57, "HSE06-D3(BJ)": 7.06}, "dipole_e_Å": 0.59, "positions_Å": "Zr5 -2.68 0.66 13.76; Zr10 4.08 5.87 13.94; Zr11 -1.80 5.21 13.11; Zr12 3.36 3.15 10.77; F58 -1.34 3.99 14.48; F67 3.82 1.12 14.95; F73 1.38 3.25 11.87; F107 3.25 5.22 15.50"}, {"state": "ZrF₄(CO)₂", "formula": "ZrC₂O₂F₄", "bonded_neighbours_Å": {"Zr1": "F4 1.91, F2 1.91, F5 1.92, F3 1.92, C8 2.72, C6 2.72"}, "bader_charges_e": {"Zr1": 2.75, "F2": -0.7, "F3": -0.71, "F4": -0.7, "F5": -0.71, "C6": 1.2, "C8": 1.2}, "homo_lumo_gap_eV": {"r²SCAN+rVV10": 6.58, "HSE06-D3(BJ)": 8.1}, "positions_Å": "Zr1 7.55 9.55 7.51; F2 6.56 8.16 6.66; F3 6.70 9.93 9.19; F4 7.16 11.00 6.32; F5 9.42 9.13 7.31; C6 8.89 11.68 8.54; O7 9.42 12.59 8.93; C8 7.97 7.35 9.05; O9 8.11 6.42 9.65"}, {"state": "ZrF₄", "formula": "ZrF₄", "bonded_neighbours_Å": {"Zr1": "F5 1.90, F3 1.90, F2 1.90, F4 1.90"}, "bader_charges_e": {"Zr1": 2.75, "F5": -0.69}}]}, "run_times": ["r²SCAN+rVV10 relaxation in our DFT code, with the learned potential PET-MAD choosing the steps, 20 runs (130 to 139 atoms): 48 to 395 s each on 16 vCPUs (AMD EPYC, AMD EPYC 9755, Intel Xeon).", "r²SCAN+rVV10 single point in our DFT code, with a search for lower electronic states, 20 runs (130 to 139 atoms): 89 to 325 s each on 16 vCPUs (AMD EPYC, AMD EPYC 9755, Intel Xeon, Intel Xeon 6975P-C).", "search for low forms with the learned potential PET-MAD and D3(BJ), 7 runs (130 to 139 atoms): 2,089 to 4,633 s each on 16 vCPUs (AMD EPYC, Intel Xeon).", "search for low forms with the learned potential PET-MAD and D3(BJ) (135 atoms): 2,997 s on 32 vCPUs (AMD EPYC).", "rev-vdW-DF2 single point in our DFT code, with a search for lower electronic states, 5 runs (130 to 139 atoms): 48 to 296 s each on 16 vCPUs (AMD EPYC, AMD EPYC 9755, Intel Xeon).", "RPBE single point in our DFT code, with a search for lower electronic states, 5 runs (130 to 139 atoms): 39 to 117 s each on 16 vCPUs (AMD EPYC, AMD EPYC 9755).", "HSE06-D3(BJ) single point in our DFT code, with a search for lower electronic states, 3 runs (130 to 135 atoms): 20 to 23 s each on one H200.", "ωB97M-V single point in our DFT code, with a search for lower electronic states, 2 runs (135 to 139 atoms): 58 to 68 s each on one H100.", "HSE06-D3(BJ) single point in our DFT code, with a search for lower electronic states (137 atoms): 713 s on 16 vCPUs (Intel Xeon).", "ωB97M-V single point in our DFT code, with a search for lower electronic states (137 atoms): 4,284 s on 16 vCPUs (Intel Xeon).", "HSE06-D3(BJ) single point in our DFT code, with a search for lower electronic states (139 atoms): 23 s on one H100.", "search for a molecule's low forms with the learned potential OrbMol-v2, 3 runs (3 to 9 atoms): 7 to 18 s each on 8 vCPUs (AMD EPYC, Intel Xeon).", "r²SCAN+rVV10 relaxation of a molecule in our DFT code, with the learned potential OrbMol-v2 choosing the steps, 3 runs (2 to 9 atoms): 11 to 41 s each on 16 vCPUs (AMD EPYC).", "r²SCAN+rVV10 single point of a molecule in our DFT code, with a search for lower electronic states, 3 runs (2 to 9 atoms): 36 to 65 s each on 8 vCPUs (AMD EPYC).", "rev-vdW-DF2 single point of a molecule in our DFT code, with a search for lower electronic states, 3 runs (2 to 9 atoms): 18 to 64 s each on 8 vCPUs (AMD EPYC, Intel Xeon).", "RPBE single point of a molecule in our DFT code, with a search for lower electronic states, 3 runs (2 to 9 atoms): 11 to 32 s each on 8 vCPUs (AMD EPYC).", "HSE06-D3(BJ) single point of a molecule in our DFT code, with a search for lower electronic states (2 atoms): 18 s on 8 vCPUs (AMD EPYC).", "ωB97M-V single point of a molecule in our DFT code, with a search for lower electronic states (2 atoms): 92 s on 8 vCPUs (AMD EPYC).", "ωB97M-V single point in our DFT code, with a search for lower electronic states, 2 runs (130 atoms): 57 to 63 s each on one H200.", "HSE06-D3(BJ) single point of a molecule in our DFT code, with a search for lower electronic states, 2 runs (5 to 9 atoms): 12 to 15 s each on one H200.", "ωB97M-V single point of a molecule in our DFT code, with a search for lower electronic states, 2 runs (5 to 9 atoms): 14 s each on one H200.", "r²SCAN+rVV10 single point of the bulk crystal in our DFT code, with a search for lower electronic states (30 atoms): 18 s on 16 vCPUs (AMD EPYC).", "rev-vdW-DF2 single point of the bulk crystal in our DFT code, with a search for lower electronic states (30 atoms): 11 s on 16 vCPUs (AMD EPYC).", "RPBE single point of the bulk crystal in our DFT code, with a search for lower electronic states (30 atoms): 10 s on 16 vCPUs (AMD EPYC).", "HSE06-D3(BJ) single point of the bulk crystal in our DFT code, with a search for lower electronic states (30 atoms): 23 s on one H200.", "ωB97M-V single point of the bulk crystal in our DFT code, with a search for lower electronic states (30 atoms): 36 s on one H200."]}